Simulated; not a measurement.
{"formula": "NaV2O5", "space_group": "Pmn2_1", "property": "Bader charges", "method": {"name": "r²SCAN+U (U = 1 eV on V), with Bader's analysis of the density", "program": "our DFT code", "known_error": "In our tests on over 100 crystals, our DFT code's and VASP's mean charges of an element differed by 0.01 e in the median, and by about 0.3 e at most, in perchlorates, where our DFT code's match a calculation with all the electrons."}, "notes": ["Sites are numbered by element in the order of the structure's list, and are given only where an element's atoms differ by 0.05 e or more.", "A Bader charge is not an oxidation state: in a salt it's usually smaller, and in an alloy it also counts how the atoms share the space.", "Our own script averages the atoms' charges, and gives any maximum of the density on a bond between two like atoms of a non-metal or metalloid to those atoms.", "The remaining notes are on the crystal's structure and ground state.", "r²SCAN+U can choose the wrong magnetic order, or give one to a crystal that really has none.", "A U can give moments to a compound with one d electron that really has none, as it does the metal SrVO₃, and VO₂, whose ions really pair."], "structure": {"cell": {"a": 3.592, "b": 4.828, "c": 11.264}, "sites": [["Na", "2a", 0, 0.1389, 0], ["V", "2a", 0, 0.388, 0.3529], ["V", "2a", 0, 0.3943, 0.6556], ["O", "2a", 0, 0.0567, 0.372], ["O", "2a", 0, 0.0639, 0.6392], ["O", "2a", 0, 0.4834, 0.8268], ["O", "2a", 0, 0.4901, 0.1825], ["O", "2a", 0, 0.5211, 0.5087]], "relaxed_in": "r²SCAN+U (U = 1 eV on V)", "starting_structure": "a calculated one from the Materials Project"}, "values": {"mean_charges_e": {"Na": 0.9, "V": 2.22, "O": -1.07}, "charges_of_unlike_sites_e": {"V1": 2.17, "V2": 2.28, "O1": -0.95, "O2": -0.89, "O3": -1.21, "O4": -1.19, "O5": -1.11}, "mean_basin_volumes_Å3": {"Na": 8.4, "V": 7.3, "O": 14.9}}, "ground_state": {"method": "r²SCAN+U", "program": "our DFT code", "energy_above_hull_meV_per_atom": 0, "magnetic_order": "antiferromagnetic"}, "run_times": {"this_property": ["Our DFT code, r²SCAN+U single point with Bader charges (32 atoms, 108 k-points, spin-polarised): 2.1 min on 16 vCPUs (AMD EPYC)."]}}